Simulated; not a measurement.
{"material": "amorphous SiO₂/largely crystalline HfO₂ with an oxide layer of 75% U and 25% Be", "family": "dipole layers between amorphous silica and largely crystalline hafnia", "design": {"dopant": "Be", "codopant": "U", "share": 75}, "added_cations_1e14_per_cm2": {"Be": 1.81, "U": 5.44}, "method": "Learned potentials made this structure. NEP89 quenched the two films, and PET-MAD relaxed them, and then, with every mass set to 25 u, melted the middle of the stack at 5000 K, held it at 3200 K for 4.5 ps, cooled it to 1400 K in 9 ps and then to 100 K, and relaxed it. r²SCAN at 500 eV (PAW, Γ point, dipole correction) then relaxed it for up to 12 steps, towards 0.12 eV/Å. Atoms tagged 0 stayed where the potentials put them, and those tagged 2 moved as one body. The undoped stacks' and crystalline oxides' values were calculated beforehand in the DFT code, with the same PAW files. A threshold shift is the vacuum step of a blank, which is the same stack with a layer of HfO₂, less this stack's.", "check_against_measurements": "This method missed its check: for six elements, differences between mean shifts were 0.32 V off, where 0.25 was allowed and predicting no change gives 0.44. That supports a large change's direction, and not its size. The other quantities are unchecked. No measured shift was compared for Be. No measured shift was compared for U.", "limits": "There is no silicon channel, gate metal or fixed charge, and the layer was put at the interface by hand. The potentials have no explicit long-range electrostatics. PET-MAD's energies favour large dipoles more than r²SCAN's do, so it probably exaggerates differences between layers. The slab's free faces can set its gap. The melt's height is fixed by an assumed volume for each oxide, which the added thickness mostly repeats.", "note": "This is one small glass. Its step scatters from glass to glass by 0.6 to 1.2 V, depending on the layer, so only the mean of many is a prediction. A state's shares are as the DFT code divides it among the atoms, and another division would give other shares.", "zero_of_the_shifts": "The blank only adds HfO₂ to HfO₂, which should shift nothing, yet its vacuum step lies 0.26 ± 0.05 V from that of the stack with no layer, for an unknown cause. So the zero of these shifts is unsure by about that much, and those from the blank were mostly more negative than the measured ones. This layer's mean shift is negative from the blank and positive from the stack with no layer, so the calculation doesn't show which way it moves a threshold.", "threshold_shift_of_all_cells_V": {"mean": -0.044, "standard_error": 0.062, "cells": 123, "mean_from_the_stack_with_no_layer": 0.228}, "r2SCAN": {"vacuum_step_hafnia_less_silica_eV": -3.18, "slab_gap_eV": 0.623, "highest_filled_state_shares": {"Si": 0.05, "O": 0.94, "Hf": 0.0, "Be": 0.0, "U": 0.01}, "lowest_empty_state_shares": {"Si": 0.0, "O": 0.11, "Hf": 0.0, "Be": 0.0, "U": 0.89}, "threshold_shift_V": 1.158, "largest_force_left_eV_per_angstrom": 0.102, "dopants": {"Be": {"effective_coordination_number": 3.37, "oxygen_bond_angstrom": 1.599, "share_of_its_oxygens_on_Si": 0.33, "share_of_its_oxygens_on_Hf": 0.17}, "U": {"effective_coordination_number": 4.22, "oxygen_bond_angstrom": 1.992, "share_of_its_oxygens_on_Si": 0.32, "share_of_its_oxygens_on_Hf": 0.28}}, "Si_O_Si_bridges": 40, "oxygens_on_one_Si": 18, "O_O_bonds": 0}, "structure_from_the_learned_potentials": {"cell_angstrom": [10.5, 10.5, 30.0], "elements": "Si O Si O Si O Si Si O O O Si O Si O O O Si O O O O Si O Si O O O O Si O O O O O O Si Si Si Si Si O O O O O Si O O O O O O O O O Si O O O Si Si O O O Si O Si O O Si Si O O Hf Hf O O Hf O Hf O O O O Hf Hf O Hf O Hf O O Hf O O O O O Hf O Hf O O O O Hf O O O O Hf O O Hf O O Hf Hf O O Hf O Hf Hf O Hf O O O Hf O O O Hf O O O O O O Hf Hf O O O Be O U U O U Be O O O O U O O O O O O O O U U O O O O", "tags": "0101000011111101111111011001100100101110100001111000001000010100110100101212211221211221122211122111212111112212111122111222121212212212221212221111111111111111111111111111", "positions_angstrom": [[3.743, 9.258, 7.37], [5.216, 8.238, 17.312], [0.996, 9.025, 6.529], [2.936, 2.223, 10.731], [5.669, 6.847, 7.537], [3.729, 0.395, 7.584], [1.188, 6.043, 6.21], [9.689, 3.949, 5.978], [6.689, 5.522, 15.491], [4.165, 7.026, 11.322], [10.034, 5.177, 12.762], [8.676, 0.403, 9.369], [2.11, 6.694, 9.765], [0.551, 4.577, 11.642], [6.398, 7.084, 8.962], [5.805, 6.654, 13.328], [4.458, 4.003, 14.815], [1.493, 2.735, 17.304], [0.121, 4.692, 10.089], [1.475, 0.558, 12.169], [7.858, 8.056, 13.668], [0.602, 2.978, 11.845], [3.985, 4.706, 6.331], [8.348, 9.102, 9.054], [3.398, 2.768, 14.714], [5.349, 4.508, 5.405], [6.988, 3.467, 7.239], [5.679, 9.911, 11.32], [2.613, 2.735, 13.334], [10.188, 5.199, 8.644], [9.614, 4.097, 7.605], [10.032, 9.283, 12.506], [8.946, 6.193, 8.928], [3.477, 3.138, 6.569], [2.026, 5.258, 11.836], [4.702, 2.614, 8.651], [0.091, 8.113, 19.492], [5.748, 4.222, 15.789], [4.304, 2.937, 10.202], [4.295, 1.884, 7.266], [6.428, 0.931, 11.516], [2.595, 9.152, 6.221], [4.532, 5.652, 7.581], [8.241, 4.316, 5.273], [0.747, 9.041, 8.14], [4.03, 4.561, 10.331], [3.118, 5.891, 10.785], [7.672, 7.487, 11.05], [6.634, 0.965, 13.183], [8.18, 1.117, 6.234], [0.695, 7.567, 5.862], [9.844, 1.242, 8.244], [0.072, 10.287, 6.041], [0.232, 5.026, 5.392], [1.358, 8.894, 10.717], [2.716, 5.594, 5.806], [6.854, 4.629, 6.087], [5.634, 1.477, 6.454], [7.288, 1.22, 8.645], [10.076, 8.914, 15.458], [9.772, 1.103, 6.592], [0.451, 10.05, 11.4], [5.046, 8.304, 7.034], [3.22, 8.6, 8.764], [5.493, 2.21, 11.102], [7.959, 7.53, 9.425], [6.85, 6.189, 6.597], [1.757, 8.254, 9.307], [0.929, 5.877, 7.82], [10.278, 2.436, 5.794], [1.932, 2.092, 12.005], [7.044, 1.832, 7.149], [0.265, 1.642, 17.285], [3.044, 2.978, 22.714], [5.616, 1.117, 19.078], [1.796, 6.47, 24.301], [5.899, 4.725, 24.725], [5.496, 0.844, 16.993], [2.894, 10.096, 20.656], [0.649, 4.721, 24.727], [1.796, 2.973, 24.301], [4.228, 1.178, 21.078], [8.294, 2.972, 22.715], [4.175, 10.026, 19.141], [9.407, 6.628, 19.175], [9.708, 8.221, 23.197], [7.046, 2.973, 24.301], [0.873, 4.19, 17.605], [3.018, 2.845, 20.536], [0.652, 8.221, 24.721], [4.458, 8.225, 23.196], [5.573, 9.974, 22.911], [6.964, 4.557, 20.524], [5.397, 4.854, 19.184], [1.209, 6.929, 19.795], [0.651, 1.223, 24.724], [8.293, 6.476, 22.714], [9.455, 1.141, 21.047], [9.57, 8.362, 20.867], [5.415, 8.249, 19.344], [3.092, 4.726, 24.673], [7.97, 6.443, 20.567], [0.322, 6.469, 22.911], [3.89, 7.227, 15.359], [3.92, 8.202, 21.013], [1.678, 1.275, 20.901], [8.04, 9.982, 20.54], [9.215, 10.293, 18.847], [0.324, 2.973, 22.911], [3.042, 9.972, 22.713], [9.266, 5.99, 14.992], [9.709, 4.721, 23.198], [4.204, 4.707, 21.061], [7.301, 2.465, 18.58], [0.269, 1.065, 19.389], [5.239, 4.49, 17.278], [8.343, 1.226, 24.672], [1.795, 9.971, 24.298], [8.828, 9.245, 16.935], [4.615, 2.909, 19.274], [1.758, 4.518, 20.374], [9.709, 1.224, 23.197], [5.9, 1.223, 24.726], [7.044, 6.474, 24.3], [8.143, 2.881, 20.518], [3.093, 8.223, 24.671], [2.892, 6.283, 20.653], [3.092, 1.225, 24.666], [7.884, 7.45, 16.673], [8.34, 4.724, 24.669], [4.458, 4.724, 23.198], [9.434, 4.781, 21.055], [8.344, 8.224, 24.673], [8.292, 9.975, 22.715], [0.095, 4.946, 19.29], [5.572, 2.974, 22.912], [3.043, 6.474, 22.714], [5.901, 8.226, 24.724], [5.326, 9.125, 14.066], [0.32, 9.972, 22.911], [9.786, 2.978, 19.293], [4.46, 1.223, 23.195], [7.046, 9.973, 24.302], [5.572, 6.475, 22.91], [10.065, 0.232, 10.306], [8.432, 0.94, 16.36], [9.668, 4.692, 14.225], [4.066, 6.438, 19.098], [8.686, 2.809, 16.812], [1.76, 8.092, 16.08], [6.585, 6.546, 19.076], [5.775, 7.602, 15.553], [8.203, 5.959, 16.19], [7.854, 0.741, 10.863], [4.27, 1.406, 14.67], [8.554, 4.697, 17.259], [6.703, 2.901, 15.644], [9.69, 7.627, 13.656], [6.734, 9.805, 18.95], [1.126, 9.522, 19.791], [0.044, 8.393, 17.862], [6.905, 1.209, 20.732], [9.531, 3.386, 15.075], [2.338, 9.747, 15.872], [2.137, 2.176, 18.71], [2.428, 2.751, 16.006], [6.085, 0.678, 15.135], [5.858, 8.068, 12.127], [1.435, 6.418, 16.469], [6.905, 8.231, 20.904], [7.085, 9.532, 15.781], [1.046, 7.436, 13.935]]}, "structure_after_r2SCAN": {"cell_angstrom": [10.5, 10.5, 30.0], "elements": "Si O Si O Si O Si Si O O O Si O Si O O O Si O O O O Si O Si O O O O Si O O O O O O Si Si Si Si Si O O O O O Si O O O O O O O O O Si O O O Si Si O O O Si O Si O O Si Si O O Hf Hf O O Hf O Hf O O O O Hf Hf O Hf O Hf O O Hf O O O O O Hf O Hf O O O O Hf O O O O Hf O O Hf O O Hf Hf O O Hf O Hf Hf O Hf O O O Hf O O O Hf O O O O O O Hf Hf O O O Be O U U O U Be O O O O U O O O O O O O O U U O O O O", "tags": "0101000011111101111111011001100100101110100001111000001000010100110100101212211221211221122211122111212111112212111122111222121212212212221212221111111111111111111111111111", "positions_angstrom": [[3.743, 9.258, 7.37], [5.278, 7.761, 17.173], [0.996, 9.025, 6.529], [2.948, 2.11, 10.637], [5.669, 6.847, 7.537], [3.729, 0.395, 7.584], [1.188, 6.043, 6.21], [9.689, 3.949, 5.978], [6.752, 5.238, 15.298], [4.128, 6.984, 11.277], [10.059, 4.994, 12.699], [8.694, 0.376, 9.321], [2.158, 6.623, 9.709], [0.593, 4.438, 11.579], [6.398, 7.084, 8.962], [5.874, 6.456, 13.049], [4.588, 3.695, 14.633], [1.622, 2.331, 17.121], [0.129, 4.649, 10.063], [1.498, 0.399, 12.103], [7.845, 7.814, 13.674], [0.642, 2.839, 11.749], [3.985, 4.706, 6.331], [8.35, 9.093, 8.978], [3.513, 2.479, 14.551], [5.349, 4.508, 5.405], [6.988, 3.467, 7.239], [5.668, 9.816, 11.211], [2.664, 2.541, 13.221], [10.188, 5.199, 8.644], [9.614, 4.097, 7.605], [9.987, 9.177, 12.495], [8.946, 6.193, 8.928], [3.477, 3.138, 6.569], [2.04, 5.156, 11.797], [4.702, 2.614, 8.651], [0.271, 7.648, 19.289], [5.868, 3.905, 15.61], [4.321, 2.868, 10.196], [4.295, 1.884, 7.266], [6.433, 0.819, 11.423], [2.595, 9.152, 6.221], [4.532, 5.652, 7.581], [8.241, 4.316, 5.273], [0.747, 9.041, 8.14], [4.072, 4.491, 10.372], [3.115, 5.803, 10.742], [7.776, 7.494, 11.011], [6.71, 0.81, 13.088], [8.18, 1.117, 6.234], [0.695, 7.567, 5.862], [9.844, 1.242, 8.244], [0.072, 10.287, 6.041], [0.232, 5.026, 5.392], [1.275, 8.711, 10.71], [2.716, 5.594, 5.806], [6.854, 4.629, 6.087], [5.634, 1.477, 6.454], [7.288, 1.22, 8.645], [10.091, 8.553, 15.308], [9.772, 1.103, 6.592], [0.419, 9.919, 11.368], [5.046, 8.304, 7.034], [3.22, 8.6, 8.764], [5.495, 2.114, 11.1], [7.991, 7.531, 9.363], [6.85, 6.189, 6.597], [1.758, 8.194, 9.273], [0.929, 5.877, 7.82], [10.278, 2.436, 5.794], [1.952, 1.926, 11.9], [7.044, 1.832, 7.149], [0.419, 1.217, 17.079], [3.232, 2.486, 22.529], [5.776, 0.651, 18.918], [1.983, 5.978, 24.115], [6.086, 4.232, 24.539], [5.551, 0.563, 16.823], [3.068, 9.61, 20.471], [0.836, 4.229, 24.541], [1.983, 2.48, 24.115], [4.409, 0.692, 20.89], [8.481, 2.479, 22.529], [4.364, 9.556, 18.972], [9.593, 6.151, 19.004], [9.895, 7.728, 23.011], [7.233, 2.48, 24.116], [0.953, 3.776, 17.406], [3.195, 2.377, 20.351], [0.839, 7.729, 24.535], [4.645, 7.732, 23.011], [5.76, 9.482, 22.725], [7.151, 4.082, 20.371], [5.591, 4.37, 19.015], [1.404, 6.473, 19.591], [0.838, 0.73, 24.538], [8.48, 5.983, 22.528], [9.649, 0.672, 20.869], [9.763, 7.903, 20.668], [5.598, 7.763, 19.175], [3.279, 4.234, 24.487], [8.151, 5.965, 20.389], [0.509, 5.977, 22.725], [4.04, 6.957, 15.149], [4.111, 7.722, 20.831], [1.871, 0.796, 20.698], [8.224, 9.518, 20.361], [9.374, 9.899, 18.669], [0.511, 2.48, 22.725], [3.23, 9.48, 22.527], [9.34, 5.772, 14.902], [9.896, 4.228, 23.012], [4.39, 4.228, 20.881], [7.443, 2.057, 18.417], [0.451, 0.624, 19.195], [5.365, 4.091, 17.107], [8.53, 0.734, 24.487], [1.982, 9.479, 24.112], [8.888, 8.898, 16.824], [4.788, 2.434, 19.103], [1.947, 4.056, 20.201], [9.896, 0.731, 23.011], [6.088, 0.73, 24.54], [7.232, 5.981, 24.114], [8.317, 2.406, 20.34], [3.28, 7.73, 24.486], [3.078, 5.809, 20.468], [3.28, 0.732, 24.48], [7.919, 7.117, 16.594], [8.527, 4.232, 24.484], [4.645, 4.232, 23.012], [9.616, 4.301, 20.881], [8.531, 7.731, 24.487], [8.48, 9.482, 22.53], [0.283, 4.491, 19.139], [5.759, 2.481, 22.726], [3.23, 5.981, 22.528], [6.088, 7.733, 24.538], [5.432, 8.922, 13.908], [0.507, 9.479, 22.725], [9.938, 2.524, 19.107], [4.648, 0.73, 23.009], [7.234, 9.481, 24.116], [5.759, 5.982, 22.724], [10.073, 0.144, 10.278], [8.546, 0.592, 16.162], [9.739, 4.488, 14.146], [4.261, 5.953, 18.937], [8.828, 2.46, 16.645], [1.812, 7.71, 15.825], [6.767, 6.067, 18.919], [5.91, 7.335, 15.375], [8.275, 5.655, 16.069], [7.877, 0.672, 10.82], [4.36, 1.096, 14.477], [8.598, 4.337, 17.092], [6.845, 2.59, 15.481], [9.689, 7.402, 13.477], [6.924, 9.334, 18.735], [1.299, 9.059, 19.588], [0.148, 7.958, 17.675], [7.085, 0.726, 20.552], [9.641, 3.132, 14.941], [2.342, 9.389, 15.7], [2.273, 1.79, 18.53], [2.606, 2.415, 15.876], [6.179, 0.399, 14.988], [5.875, 7.932, 11.947], [1.537, 6.009, 16.143], [7.094, 7.77, 20.721], [7.087, 9.232, 15.772], [1.081, 7.256, 13.702]]}, "run_times": ["melt and quench of 2 cells with the learned potential PET-MAD, 64 runs (172 atoms): 2,895 to 4,950 s each on 4 vCPUs (AMD EPYC, Intel Xeon).", "r²SCAN relaxation, 128 runs (172 atoms): 465 to 4,455 s each on 16 vCPUs (AMD EPYC, Intel Xeon).", "HSE06 single point, 4 runs (172 atoms): 569 to 924 s each on 16 vCPUs (AMD EPYC)."]}